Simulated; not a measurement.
{"material": "amorphous Al₆₀Zn₂₇P₁₃ oxide", "nominal_atomic_percent": {"Al": 24.05, "O": 59.92, "P": 5.21, "Zn": 10.82}, "how_its_cells_were_made": "The learned potential PET-MAD-S 1.6 cooled 6 melts of about 100 atoms (starting temperature 3000 to 3700 K) at 66 to 81 K/ps, with its pressure corrected to DFT's, to 45% of their starting temperature, and then to 300 K in a few ps. VASP, in r²SCAN+rVV10 without spin, then relaxed each glass's atoms and volume at 0 K. Springs kept the hot anions from pairing. So fast a quench leaves more disorder than a real glass has, and the composition may really crystallise or unmix.", "cell": "Number 6 of 6. One cell's values scatter about the glass's.", "atoms_in_the_cell": {"Al": 25, "O": 61, "P": 5, "Zn": 11}, "structure": {"method": "A learned potential's quench, last relaxed in r²SCAN+rVV10 by our DFT code.", "cubic_cell_side_angstrom": 10.671, "positions_angstrom": {"Al": [[5.76, 9.66, 6.23], [4.67, 5.3, 1.97], [1.42, 1.84, 4.8], [6.7, 6.76, 5.93], [7.93, 5.34, 8.62], [0.12, 1.7, 8.52], [8.45, 2.08, 9.51], [6.58, 3.68, 6.43], [6.34, 1.63, 0.7], [9.47, 3.48, 5.17], [4.69, 5.92, 9.67], [5.78, 0.42, 8.58], [9.02, 2.38, 2.3], [1.46, 7.08, 3.35], [2.11, 3.95, 2.36], [1.96, 0.7, 2.53], [4.86, 3.01, 9.14], [8.81, 8.85, 6.87], [8.27, 1.06, 6.49], [0.76, 2.4, 0.29], [7.05, 4.3, 0.33], [2.09, 4.35, 9.67], [5.0, 10.41, 3.02], [3.54, 8.69, 1.53], [4.06, 8.89, 8.92]], "O": [[7.35, 6.51, 4.26], [1.9, 2.43, 3.19], [9.07, 0.77, 3.01], [1.03, 0.32, 3.96], [4.68, 6.4, 3.4], [1.12, 5.37, 2.87], [3.46, 9.27, 10.57], [10.08, 7.57, 0.71], [8.85, 3.69, 3.5], [1.41, 9.61, 6.22], [3.77, 4.42, 9.12], [8.76, 5.46, 0.87], [0.07, 2.45, 5.64], [9.15, 1.56, 7.92], [3.41, 5.13, 5.3], [5.02, 0.86, 1.53], [5.82, 2.91, 7.73], [6.99, 1.14, 9.73], [8.04, 2.74, 5.91], [7.06, 8.42, 6.53], [3.02, 1.8, 5.52], [1.49, 5.96, 9.54], [6.72, 0.33, 7.0], [5.84, 3.84, 4.88], [9.93, 5.17, 5.3], [5.77, 9.45, 9.34], [3.22, 10.15, 2.6], [10.24, 9.1, 7.94], [7.7, 2.67, 1.23], [9.06, 10.26, 5.84], [10.03, 1.6, 10.17], [8.16, 9.05, 3.23], [4.81, 9.97, 4.79], [5.29, 8.8, 2.07], [2.12, 7.73, 1.85], [0.94, 6.39, 6.69], [2.01, 8.73, 8.48], [4.96, 7.08, 5.74], [4.18, 6.27, 0.63], [4.11, 7.15, 8.58], [4.34, 1.31, 9.22], [9.25, 7.24, 6.3], [2.74, 7.39, 4.55], [7.54, 10.57, 1.27], [0.06, 7.93, 3.91], [4.39, 9.87, 7.39], [9.59, 5.19, 7.75], [3.8, 4.03, 2.72], [1.74, 1.02, 0.83], [7.07, 5.36, 6.96], [1.97, 3.77, 0.64], [8.61, 6.85, 9.43], [6.4, 5.51, 9.69], [8.15, 3.8, 9.53], [6.41, 5.09, 1.87], [7.56, 7.63, 0.92], [10.47, 3.03, 1.64], [6.68, 0.37, 3.54], [1.17, 0.37, 8.21], [5.61, 3.19, 0.06], [1.16, 2.97, 9.12]], "P": [[1.01, 9.6, 7.71], [7.88, 10.47, 2.78], [3.93, 6.44, 4.78], [8.78, 6.92, 0.28], [10.17, 5.98, 6.6]], "Zn": [[6.48, 9.18, 0.36], [7.02, 4.48, 3.57], [1.26, 7.16, 0.26], [2.28, 6.78, 7.96], [3.53, 0.59, 0.15], [3.24, 10.57, 5.87], [3.99, 3.31, 4.66], [6.5, 7.36, 2.66], [10.07, 4.88, 2.16], [10.65, 9.68, 4.72], [9.01, 7.36, 4.05]]}}, "density": {"method": "The volume that VASP's r²SCAN+rVV10 gave after the learned potential's quench.", "known_error": "It was 4% from the measured density (root mean square) in 45 oxide glasses and dense films.", "g_per_cm3": 3.45}, "thermal_conductivity": {"method": "Calculated by the harmonic theory of Allen and Feldman, in r²SCAN+rVV10 without spin, by our plane-wave PAW DFT code. That relaxed the cell's atoms again at its volume, to 0.003 eV/Å, and found its force constants by perturbation theory, at 500 eV and Γ. They were interpolated to 4×4×4 wavevectors, with the long-ranged forces of the Born charges. A mode's diffusivity sums its couplings to the others by the heat flux, and we gave that sum's delta function a Gaussian's standard deviation of 1.4 meV, which is four spacings of the lower half of the modes. The modes have Bose–Einstein statistics, and the structure is frozen at every temperature. Anharmonicity, the long free paths of sound waves, any electrons' heat and a film's interfaces are left out.", "known_error": "It usually reads low, and it failed its check on films. For about 55 bulk oxide glasses at room temperature, it gave a median 0.8 of the measured value, and 0.65 to 1.1 for eight in ten. About a quarter of those were measured as diffusivities, which we multiplied by our own heat capacities. For 19 oxide and nitride films the median was 0.8 too, but that range was 0.5 to 1.6, and it predicted the changes between one laboratory's films no better than assuming none. In–Zn and In–Ga–Zn oxides read 0.45 to 0.75, and no oxide of Hf or Zr could be checked. Other temperatures are nearly unchecked, and the cold values can be much lower still, as Si₃N₄'s was at 100 K.", "at_300_k_w_per_m_k": 0.922, "along_x_y_and_z_at_300_k_w_per_m_k": [0.997, 0.932, 0.838], "by_temperature_w_per_m_k": {"100 K": 0.438, "150 K": 0.622, "200 K": 0.755, "250 K": 0.851, "300 K": 0.922, "400 K": 1.01, "500 K": 1.07, "600 K": 1.1}}, "dielectric_response": {"method": "Perturbation theory in r²SCAN+rVV10 by our DFT code, on a shifted 2×2×2 mesh, with the ions' part from the harmonic modes at Γ. One soft mode can dominate that part in a cell.", "known_error": "These weren't themselves checked against measurements. In 356 oxide cells both constants were a median 2% above those of a method in VASP, whose static constant erred by about 25% against measured oxides. That one was 1.6 to 1.8 times too high for five of nine films with much La or Zr, and only 0.4 to 0.6 of the four highest measured constants, those of Nb₂O₅, SrTa₂O₆, LaLuO₃ and a bismuth borate.", "electronic_dielectric_constant": 2.81, "static_dielectric_constant": 7.94, "mean_born_charges_e": {"Al": 2.71, "O": -1.77, "P": 3.48, "Zn": 2.06}}, "run_times": ["r²SCAN+rVV10 relaxation, perturbation theory with a field and Allen–Feldman sums in our DFT code (102 atoms): 457 s on 16 vCPUs (AMD EPYC)."]}